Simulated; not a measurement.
{"fragment": "cyclo[C(C)CCHCHCH]", "formula": "C6H3", "face": "Ir(211)", "about": "Part of a network of reactions for the thermal atomic layer deposition of Ir on itself. The slab was cut from the crystal at rev-vdW-DF2's lattice (a = 3.859 Å), and is 8.5 Å thick, with its lowest 50% of atoms held. It has (111) terraces three atoms wide, between (100) steps. In rev-vdW-DF2's tests of this slab with Cl, CO and an adatom, a finer k-mesh than the energies' moved an energy of adsorption by up to 0.008 eV (0.4%), a wider cell (where the site was the same) by 0.009 eV (0.5%), and more held layers by 0.02 eV (1.2%), where the percentages are of those energies' mean size.", "method": "Plane-wave PAW DFT. rev-vdW-DF2 made the structures and vibrations, from starts that learned potentials proposed, and r²SCAN+rVV10, optB88-vdW and RPBE are single points on those structures. optB88-vdW is close kin to rev-vdW-DF2, so their agreement shows little, and RPBE has no dispersion, so it binds large fragments too weakly. A star marks what is adsorbed. Each fragment is alone in its cell on a clean face, where a film that grows is crowded and rough. Energies are electronic, with no zero-point energy unless they say so. The slab is Ir72, with its lowest 36 atoms held, in a cell of 1.09 nm² by 27.5 Å, with a dipole correction. Its k-mesh is 2×2 shifted for structures and 3×3 shifted for energies, which are extrapolated from a Gaussian smearing of 0.2 eV. Each energy had a search for lower electronic states. rev-vdW-DF2's also tested for a magnet, and the other methods have spin only where it found one. Free molecules and solids were relaxed in rev-vdW-DF2 too, in cells and meshes of their own, and each method has one cutoff for them and the slab. Atoms count as bonded within 1.22 times the sum of their covalent radii plus 0.1 Å, and hollows of different stacking aren't told apart. Wavenumbers are with the slab held still, so by the reduced mass the stretch of a bond to one of its atoms is too low, by up to about half where that atom is much the lighter.", "search": "The learned potential PET-MAD relaxed 112 starts, which were made by docking it at random sites. It then tried 96 changes to the lowest. Another learned potential relaxed 144 more starts. DFT relaxed 5 of the proposed structures.", "known_errors": ["Against 9 binding energies of H, O and small molecules on Ru, Rh and Ir, derived from measurements, the mean absolute error was 0.33 eV (29% of the mean size) in rev-vdW-DF2, 0.49 (43%) in r²SCAN+rVV10, 0.33 (29%) in optB88-vdW and 0.29 (25%) in RPBE. In rev-vdW-DF2, all of them were too strong. RPBE's error is mostly that of NH₃ and two alkanes, which it binds too weakly or not at all. In rev-vdW-DF2, 7 differences between them of over 0.2 eV (0.61 on average) were 25% off, and 100% had the right sign. So rev-vdW-DF2 missed our pass mark (0.2 eV and 25%, with differences under 50% off and 85% right in sign). Trends between faces are barely tested. No measured case had a halogen, a precursor or a large ligand, or was on Mo or a compound.", "A random 75 early fragments were searched again, about three times as hard and from another seed. In rev-vdW-DF2 that found a state over 0.1 eV lower (3% of a mean formation energy) in 6 of them, by at most 0.8 eV. The larger ones among them had had about 50 to 65 starts on PET-MAD, where later ones have 112."], "first_starts_that_became_something_else_on_PET-MAD": {"cyclo[C(C)CCHCCH]* + H*": 3, "cyclo[C(C)CCCHCH]* + H*": 2, "CCHCHCHCC*": 2, "cyclo[C(C)C(C)CHCH]* + H*": 1, "others": 2}, "formation_energy_eV": {"reaction": "6 CH4(g) → cyclo[C(C)CCHCHCH]* + 10.5 H2(g)", "rev-vdW-DF2": 5.69, "r²SCAN+rVV10": 6.18, "optB88-vdW": 5.9, "RPBE": 7.7, "range": "2.01 eV, 32% of their mean size (0.49 eV without RPBE)", "signs": "agree"}, "in_rev-vdW-DF2": {"bonded": "C to 3 Ir; C to 1 Ir (×4); C to 2 Ir", "bonds_to_the_slab_Å": {"C1–Ir(s)": [1.99, 2.03, 2.08], "C2–Ir(s)": [2.29], "C3–Ir(s)": [1.97, 2.26], "C4–Ir(s)": [2.23], "C6–Ir(s)": [2.24], "C8–Ir(s)": [2.25]}, "own_bonds_Å": {"C1–C2": 1.45, "C2–C3": 1.47, "C3–C4": 1.45, "C4–H5": 1.09, "C4–C6": 1.43, "C6–H7": 1.09, "C2–C8": 1.45, "C6–C8": 1.44, "C8–H9": 1.09}, "bader_charge_e": -0.52, "bader_charges_e": {"C1": -0.35, "C2": -0.04, "C3": -0.21, "C4": -0.08, "H5": 0.1, "C6": -0.07, "H7": 0.09, "C8": -0.07, "H9": 0.11}, "work_function_eV": {"clean": 5.53, "with_it": 4.65}, "d_band_centre_of_the_bonded_atoms_when_clean_eV": -2.1, "largest_move_of_a_slab_atom_Å": 0.35, "wavenumbers_cm-1": "182 223 262 326 336 413 466 542 586 621 775 809 827 849 888 959 1015 1051 1100 1193 1228 1319 1345 1365 3126 3140 3152", "poses_and_their_eV_above_it_on_the_structures_mesh": [["C to 3 Ir; C to 1 Ir (×4); C to 2 Ir", 0.0], ["C to 3 Ir; C to 1 Ir (×4); C to 2 Ir", 0.24], ["C to 3 Ir; C to 2 Ir; C to 1 Ir", 0.28], ["C to 3 Ir; C to 2 Ir", 0.31], ["C to 3 Ir; C to 1 Ir (×4); C to 2 Ir", 0.51]], "structure_Å": "C1 0.00 0.00 0.15; C2 -0.26 -0.95 1.21; C3 -1.61 -1.45 1.48; C4 -1.46 -2.66 2.27; H5 -2.28 -3.27 2.63; C6 -0.06 -2.91 2.47; H7 0.37 -3.73 3.04; C8 0.68 -1.87 1.81; H9 1.77 -1.79 1.76; Ir(s) -1.39 0.58 -1.22; Ir(s) 0.78 -1.15 -1.39; Ir(s) 1.14 1.45 -0.59; Ir(s) -0.51 -3.02 0.28; Ir(s) -2.98 -1.13 0.09"}, "run_times": ["a search for a fragment's poses with the learned potential PET-MAD (81 atoms): 602 s on 16 vCPUs (AMD EPYC).", "relaxations with a learned potential, and not DFT (81 atoms): 16 s on one shared H100.", "rev-vdW-DF2 relaxation of a slab, 6 runs (72 to 81 atoms): 37 to 461 s each on 16 vCPUs (AMD EPYC, Intel Xeon).", "rev-vdW-DF2 single point on a slab, with a search for lower electronic states, 3 runs (72 to 81 atoms): 43 to 655 s each on 16 vCPUs (AMD EPYC, Intel Xeon).", "r²SCAN+rVV10 single point on a slab, with a search for lower electronic states, 2 runs (72 to 81 atoms): 302 to 719 s each on 16 vCPUs (AMD EPYC, Intel Xeon).", "optB88-vdW single point on a slab, with a search for lower electronic states, 2 runs (72 to 81 atoms): 76 to 84 s each on 16 vCPUs (AMD EPYC).", "RPBE single point on a slab, with a search for lower electronic states, 2 runs (72 to 81 atoms): 53 to 65 s each on 16 vCPUs (AMD EPYC).", "rev-vdW-DF2 force constants of an adsorbate by finite differences in the DFT code, 2 runs (81 atoms): 484 to 699 s each on 16 vCPUs (AMD EPYC, Intel Xeon)."]}